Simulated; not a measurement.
{"formula": "PrNiGa2", "space_group": "Cmmm", "property": "orbital make-up of the electronic states", "method": {"name": "r²SCAN, with Löwdin's projections of the states", "program": "our DFT code", "known_error": "In our tests on 61 crystals, our DFT code and VASP agreed within 0.05 eV on a centre and 1 point on a share nine times in ten, but another choice of orbitals often changes a share by 10 to 60% of itself, and typically moves a centre by 0.1 eV, or by 0.3 for an early metal's d and 0.7 for a metal's p."}, "notes": ["Our DFT code projects the states on free atoms' orbitals, made orthogonal by Löwdin's method, and our own script averages over energy, so counts and shares are approximate.", "A shell's centre is the mean energy of the middle 80% of its filled states, over all its element's atoms, and its marks are the means around their 10% and 90% points. Its count includes its share of the bonds, so a formally empty shell has one too.", "Energies are from the Fermi level, and states are counted down to −12 eV, or −17 for Pr 5d, Ga 4s and Ga 4p. A shell may have gaps between its marks, so its centre is a mean and needn't be a level. Weight in a distant band can pull a mark far out, and the centre too.", "Densities of states are of both spins, and are converged to about 5%, except beside narrow peaks and in dips. Those at the Fermi level are averaged over about 0.1 eV, so beside a steep edge they take in its tail.", "The rest of the states lies in shells that aren't named, such as most elements' outer s, or in no orbital, as between the atoms. Most metals' empty p shells aren't projected on, so their neighbours' counts and shares take in part of that weight.", "The d shell of Pr is wide enough to take in part of the neighbours' states, so its weight in the filled states and at the Fermi level can be too high.", "The remaining notes are on the crystal's structure and ground state.", "Pr is calculated as trivalent, with its 4f electrons held in the core, so their moment and levels are left out. Its PAW file is pslibrary's, regenerated with an added f projector that was set by agreement with VASP."], "caution": "The crystal's structure or ground state is in some doubt; see the notes after the results.", "structure": {"cell": {"a": 4.2, "b": 17.452, "c": 4.185}, "sites": [["Pr", "4i", 0, 0.3581, 0], ["Ni", "4j", 0, 0.0719, 0.5], ["Ga", "2a", 0, 0, 0], ["Ga", "2c", 0.5, 0, 0.5], ["Ga", "4j", 0, 0.209, 0.5]], "relaxed_in": "r²SCAN", "starting_structure": "a calculated one from the Materials Project"}, "values": {"filled_shells": {"Pr 5d": {"electrons_per_atom": 2.2, "centre_eV": -2.14, "lower_mark_eV": -6.4, "upper_mark_eV": -0.3}, "Ni 3d": {"electrons_per_atom": 8.8, "centre_eV": -1.92, "lower_mark_eV": -3.1, "upper_mark_eV": -1.0}, "Ga 4s": {"electrons_per_atom": 1.1, "centre_eV": -6.49, "lower_mark_eV": -8.7, "upper_mark_eV": -3.1}, "Ga 4p": {"electrons_per_atom": 2.3, "centre_eV": -2.47, "lower_mark_eV": -6.5, "upper_mark_eV": -0.4}}, "states_at_the_fermi_level_per_eV_per_atom": 0.59, "mean_states_per_eV_per_atom_in_ranges_from_the_fermi_level": {"−1.5 to 0 eV": 0.85, "−0.3 to 0 eV": 0.63, "0 to 0.3 eV": 0.52, "0 to 1.5 eV": 0.44}, "shares_at_the_fermi_level_percent": {"Ga 4p": 37, "Pr 5d": 34, "Ni 3d": 23, "Ga 4s": 2, "the rest": 4}, "states_at_the_fermi_level_per_eV_per_atom_of_its_element": {"Pr 5d": 0.8, "Ni 3d": 0.53, "Ga 4s": 0.02, "Ga 4p": 0.44}}, "ground_state": {"method": "r²SCAN", "program": "our DFT code", "energy_above_hull_meV_per_atom": 0, "magnetic_order_without_4f_moments": "none"}, "notes_on_the_results": {"notes": ["Within 1.5 eV of the Fermi level the density of states, per eV and atom and averaged over about 0.1 eV, is highest (1.71) at the lower end of that range. Within 1.5 eV of the Fermi level it is lowest (0.22) at the upper end of that range.", "The remaining notes are on the crystal's structure and ground state.", "Learned potentials relaxed some other structures of this formula and put them higher, and DFT didn't calculate them, so one may still be lower."]}, "run_times": {"this_property": ["Our DFT code, r²SCAN single point with density of states (8 atoms, 9×9×9 k-mesh, 16×16×16 k-mesh for the density of states): 38 s on 16 vCPUs (AMD EPYC)."]}}